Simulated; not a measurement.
{"title": "Selective deposition: a molecule's loss from a full layer of benzotriazole on bare TiN(100), by H₂ [hydrogen]", "notation": "A star marks what is bound to the surface. Where an atom or a bond is called the face's, it may be the layer's.", "scope": "Only a few sorts of loss were searched, and “the by-product” is whatever leaves the layer. The co-reactant has to react within the layer. Any that splits elsewhere on the metal and diffuses in is left out. What leaves may be another tautomer than the inhibitor's.", "series": [{"series": "Selective deposition: a molecule's loss from a layer of benzotriazole on each surface, by H₂ [hydrogen]", "what_changes": "the surface"}, {"series": "Selective deposition: a molecule's loss from a layer of each inhibitor on bare TiN(100), by H₂ [hydrogen]", "what_changes": "the inhibitor"}, {"series": "Selective deposition: a molecule's loss from a layer of benzotriazole on bare TiN(100), by each co-reactant", "what_changes": "the co-reactant"}], "method": {"slab": "The slab was cut from the bulk crystal, with 4 atomic layers. The lowest 2 are held at the bulk's places. Its pattern was then repeated in a wider cell. It carries a layer of C₆H₄N₃ from benzotriazole, held by N–Ti bonds (benzotriazole → C₆H₄N₃* + ½ H₂), with 9 in the cell, or 5.0 per nm². Learned potentials proposed that packing, and it's full by our own criterion. For each sort of loss up to three molecules were tried, from the half that the potential finds better held (or the nearest pairs, for a disulfide), and the easiest is given. A weaker one may go sooner, and the last ones later. For this record DFT relaxed all but the 80 held atoms of the slab's 277 (Ti₈₀C₅₄H₃₆N₁₀₇), in a periodic cell of 13.36 by 13.36 Å at 90° (1.78 nm²) that is 30 Å high.", "dft": "Plane-wave PAW DFT, with a cutoff of 510 eV (around which the plane waves fade out), a 2×2 mesh of k-points shifted from Γ by 0.5 and 0.5 of a step, Gaussian smearing of 0.2 eV and a dipole correction. Each gas is one molecule in a box, at the same cutoff. Structures were converged on r²SCAN+rVV10's own forces, to 0.03 eV/Å unless a doubt says otherwise, by our optimiser, in which a learned potential only chooses the next point. Each energy is then a single point with a search for lower electronic states, magnetic ones included. The values in optB88-vdW, rev-vdW-DF2 and RPBE are such single points on r²SCAN+rVV10's structures, and not those methods' own minima or saddles. RPBE has no dispersion term, so can put a state that dispersion binds, as it does a large adsorbed molecule, far too high.", "search_for_poses": "The bound state is the lowest unreacted one that the searches for reactions met, so only places near the reacting sites were tried.", "search_for_reactions": "The sorts of reaction were chosen by rule, from the molecule's groups and the face's sites. Each was searched with the potential PET-MAD (PET-MAD-S 1.6, learned from r²SCAN without spin), with D3(BJ) added, from many docked starts at a few sites of each kind, by climbing from half-made bonds and by driving them. DFT followed the likeliest paths of the likeliest sorts, going by their tops and by how firmly their products are held. A product is its own path's, and a lower one may lie at another site. A saddle has a negative curvature in DFT, and was followed down on both sides. No barrier was searched for between the gas, the bound state and a path's own start. A lower path, or another reaction altogether, may exist.", "warnings": "The optimiser's points go through the program's interface for dynamics, which can warn of a trajectory's energy whenever the search jumps to an unrelated structure. A real change of electronic state at a given structure shows against its single point, and is then listed as a doubt.", "states": "All of these are r²SCAN+rVV10's, unless a key names another method. An atom's number is its place in the cell, and a bonded neighbour is any atom within about 1.3 times the sum of the covalent radii, which at a saddle can be a mere contact. Energies count from the surface before the step, with any arriving gas far away. An imaginary wavenumber is from DFT's curvature along a direction that the optimiser's model gave, so its size is a lower limit. Where a molecule has no bound empty level, its LUMO is a state of its box. A d band's centre is taken from 10 eV below the Fermi level to 5 eV above. The dipole is the whole cell's, and is positive where its positive end is on top. Lists of vibrations hold the other atoms still, and so can give a smaller imaginary one. Positions are those of the molecule and the atoms that hold it, with the vacuum along +z."}, "known_errors": ["This method's transition states missed our check against measurements: r²SCAN+rVV10 put 18 of 19, mostly of small molecules on silicon and metals, lower against the gas than experiments do, and was off by 0.38 eV on average (76% of their mean size, or 3.7 decades in a rate at 250 °C), and rev-vdW-DF2 by 0.30 eV (59%). A second check judged r²SCAN+rVV10's mean errors by pass marks that we fixed beforehand. Its measurements are mostly of small molecules, and its desorptions mostly of weakly bound ones, near 200 K. The 55 free-energy barriers to desorption from metals were 22% off, mostly too high, which passes, but is no better than guessing one value for all (rev-vdW-DF2 was 30% off, mostly too low, and misses). Without Au and Ag r²SCAN+rVV10's error is 32%, which would miss. The 31 on bare oxides and graphite were 18% off, which passes (rev-vdW-DF2 was 29% off, and misses). The 20 prefactors of desorption were 1.5 decades off, mostly too high, which only just passes, but is no better than guessing one value for all. The 16 free-energy barriers to a first reaction on metals were 26% off, mostly too low, which misses (rev-vdW-DF2 was 26% off, mostly too low, and misses). The 14 free-energy barriers to a layer's decomposition on metals were 51% off, mostly too high, which misses, and is no better than guessing one value for all (rev-vdW-DF2 was 50% off, and misses). The worst was four times too high, in a perfect layer that left its fragments no free site, and 3 more layers gave no value. The 10 chances that a precursor reacts at a collision were 4.2 decades off, too high in 8, which misses, and is no better than guessing one value for all (rev-vdW-DF2 was 4.0 decades off, too high in 8, and misses). About half of those references are our estimates from the dose that saturates a face, whereas the calculation is for its best site. The 12 chances that H₂ or CH₄ reacts at a collision with a metal were 1.6 decades off, too high in 12, which passes (rev-vdW-DF2 was 1.0 decades off, too high in 10, and passes). The 43 full layers' densities were 27% off, which misses. On metals the outcome was right for 42 of 43 molecules that react on heating, and 18 of 27 that leave whole, which misses. Another 5 of its slowest cases hadn't ended. No rate was checked for a precursor of Mo, Ru or Hf, on a native oxide, or for any precursor on a layer.", "Outside the rates, energies are electronic ones, extrapolated to no smearing, with no zero-point, thermal or entropy terms and no spin–orbit coupling. They hold for this slab and coverage, and the slab's size wasn't varied for this case.", "The layer is one small, perfect patch, and its neighbours' rearranging adds noise to every energy. A molecule beside a gap, a step or an earlier loss may go much sooner. One that has made further bonds to the face or to its neighbours, which this layer leaves out, may go much later.", "These are calculated steps on ideal slabs, and no forecast of whether or where a film grows, even where the methods agree. A rule that we built on such steps called 22 of 50 published cases of selective deposition rightly (44%), where always saying “no selectivity” gets 25."], "doubts": ["Some of these results are doubtful; see the notes after them."], "binding": {"value": {"quantity": "adsorption energy, which is negative where it binds. With its sign turned it's the barrier to desorption, if none lies in the way of adsorption"}, "held_by": "no bond or hydrogen bond, going by distances", "shortest_distances_Å": {"its H to the face's Ti": 2.09}, "states": {"the surface alone": {"bonded_neighbours_Å": {"Ti122": "N102 1.99, N151 2.07, N157 2.11, N143 2.12, N152 2.12"}, "bader_charges_e": {"Ti122": 1.87}, "work_function_eV": 3.77, "d_band_centres_from_the_fermi_level_eV": {"Ti122": 0.56}, "dipole_e_Å": -1.28}, "the free molecule": {"bonded_neighbours_Å": {"H278": "H279 0.74", "H279": "H278 0.74"}, "bader_charges_e": {"H278": 0.0, "H279": 0.0}, "homo_lumo_gap_eV": {"r²SCAN+rVV10": 10.91}}, "the bound molecule": {"bonded_neighbours_Å": {"Ti122": "N102 2.04, N151 2.09, N157 2.12, N143 2.12, N152 2.13, H278 2.09, H279 2.12", "H278": "H279 0.76, Ti122 2.09", "H279": "H278 0.76, Ti122 2.12"}, "bader_charges_e": {"Ti122": 1.85, "H278": -0.04, "H279": 0.03, "sum over the atoms from the gas": -0.01}, "work_function_eV": 3.75, "dipole_e_Å": -1.27}}, "vibrations": {"method": "r²SCAN+rVV10, harmonic, with imaginary wavenumbers written as negative", "moving_atoms": "H2", "zero_point_energy_less_the_reactants_eV": 0.14, "wavenumbers_per_cm": [4075, 1015, 726, 442, 314, 149]}, "positions_Å": "N102 2.68 1.33 10.22; Ti122 2.69 1.32 12.26; N143 4.70 0.67 12.37; N151 0.70 1.94 12.21; N152 3.34 3.34 12.40; N157 2.00 -0.68 12.41; H278 2.48 1.07 14.33; H279 3.04 1.58 14.33"}, "reactions": [{"sort": "the group's replacement by the co-reactant", "equation": "C₆H₄N₃* + H₂ → benzotriazole + H*", "reacting_bonds": {"where_the_path's_search_began": "at a Ti atom bonded to five N, for the first molecule that was tried", "bonds_to_form": ["H279–N256"], "bonds_to_break": ["H278–H279"], "pairs_that_the_search_drew_together": ["H278–Ti122"], "bonds_free_to_break_or_stay": ["N257–Ti138", "N258–Ti139"]}, "outcome": "One saddle was found on the path.", "values": [{"quantity": "barrier, from the bound molecule to the highest saddle"}, {"quantity": "energy of the highest saddle, from the reactants apart", "eV": {"optB88-vdW": 0.43, "rev-vdW-DF2": 0.39, "RPBE": 0.65}}, {"quantity": "reaction energy with all the products on the surface, from the reactants apart", "eV": {"r²SCAN+rVV10": -0.15, "optB88-vdW": -0.06, "rev-vdW-DF2": -0.07, "RPBE": 0.28}, "agreement": "The slab's 3 methods with dispersion agree on the sign, and span 0.09 eV, or 60% of r²SCAN+rVV10's value. RPBE, without dispersion, has the opposite sign to r²SCAN+rVV10."}, {"quantity": "reaction energy with the by-product in the gas, from the reactants apart", "eV": {"r²SCAN+rVV10": 1.91, "optB88-vdW": 1.94, "rev-vdW-DF2": 1.65, "RPBE": -1.36}, "agreement": "The slab's 3 methods with dispersion agree on the sign, and span 0.29 eV, or 15% of r²SCAN+rVV10's value. RPBE, without dispersion, has the opposite sign to r²SCAN+rVV10."}, {"quantity": "desorption energy of the by-product, which includes the surface's relaxation afterwards, with no barrier searched for"}], "states": [{"state": "the path's start", "is": "a minimum", "energy_eV": -0.17, "lengths_Å": {"H279–N256": 2.79, "H278–H279": 0.76, "H278–Ti122": 2.09, "N257–Ti138": 2.1, "N258–Ti139": 2.24}, "bonded_neighbours_Å": {"Ti122": "N102 2.04, N151 2.09, N157 2.12, N143 2.12, N152 2.13, H278 2.09, H279 2.12", "Ti138": "N143 2.09, N257 2.10, N118 2.10, N152 2.11, N144 2.12, N141 2.16", "Ti139": "N141 2.09, N142 2.09, N144 2.13, N119 2.16, N145 2.16, N258 2.24", "N256": "N257 1.30, C255 1.36", "N257": "N256 1.30, N258 1.35, Ti138 2.10", "N258": "N257 1.35, C259 1.36, Ti139 2.24", "H278": "H279 0.76, Ti122 2.09", "H279": "H278 0.76, Ti122 2.12"}, "bader_charges_e": {"Ti122": 1.85, "Ti138": 1.96, "Ti139": 1.97, "N256": -0.62, "N257": -0.29, "N258": -0.81, "H278": -0.04, "H279": 0.03, "sum over the atoms from the gas": -0.01}, "work_function_eV": 3.75, "dipole_e_Å": -1.27, "other_bonds_since_the_reactants": "Ti122–H279 formed"}, {"state": "the saddle", "is": "a saddle", "lengths_Å": {"H279–N256": 1.34, "H278–H279": 1.02, "H278–Ti122": 1.99, "N257–Ti138": 2.07, "N258–Ti139": 2.44}, "angles_deg": {"H278–H279–N256": 169}, "imaginary_wavenumber_per_cm": 1171, "bonded_neighbours_Å": {"Ti122": "H278 1.99, N151 2.10, N143 2.10, N152 2.11, N102 2.14, N157 2.14", "Ti138": "N118 2.05, N257 2.07, N143 2.09, N152 2.10, N144 2.12, N141 2.15", "Ti139": "N141 2.08, N144 2.10, N142 2.11, N119 2.12, N145 2.17, N258 2.44", "N256": "N257 1.31, H279 1.34, C255 1.36", "N257": "N256 1.31, N258 1.32, Ti138 2.07", "N258": "N257 1.32, C259 1.36, Ti139 2.44", "H278": "Ti122 1.99", "H279": "N256 1.34"}, "bader_charges_e": {"Ti122": 1.9, "Ti138": 1.93, "Ti139": 1.95, "N256": -0.69, "N257": -0.26, "N258": -0.73, "H278": -0.45, "H279": 0.4}, "work_function_eV": 3.65, "dipole_e_Å": -1.17}, {"state": "the path's end", "is": "a minimum", "energy_eV": -0.15, "lengths_Å": {"H279–N256": 1.02, "H278–H279": 2.35, "H278–Ti122": 1.74, "N257–Ti138": 2.15, "N258–Ti139": 2.4}, "bonded_neighbours_Å": {"Ti122": "H278 1.74, N151 2.09, N143 2.12, N157 2.12, N152 2.14, N102 2.20", "Ti138": "N118 2.07, N143 2.09, N152 2.10, N144 2.11, N141 2.15, N257 2.15", "Ti139": "N141 2.08, N142 2.10, N119 2.11, N144 2.11, N145 2.16, N258 2.40", "N256": "H279 1.02, N257 1.33, C255 1.35", "N257": "N258 1.31, N256 1.33, Ti138 2.15", "N258": "N257 1.31, C259 1.37, Ti139 2.40", "H278": "Ti122 1.74", "H279": "N256 1.02"}, "bader_charges_e": {"Ti122": 1.91, "Ti138": 1.92, "Ti139": 1.94, "N256": -0.8, "N257": -0.21, "N258": -0.69, "H278": -0.5, "H279": 0.5}, "work_function_eV": 3.54, "dipole_e_Å": -1.05}, {"state": "the surface after the step", "is": "a minimum", "lengths_Å": {"H278–Ti122": 1.73}, "bonded_neighbours_Å": {"Ti122": "H278 1.73, N157 2.09, N143 2.10, N151 2.12, N152 2.16, N102 2.22", "Ti138": "N118 1.98, N141 2.08, N144 2.08, N152 2.09, N143 2.12", "Ti139": "N119 1.99, N144 2.06, N141 2.10, N142 2.11, N145 2.11", "H278": "Ti122 1.73"}, "bader_charges_e": {"Ti122": 1.92, "Ti138": 1.9, "Ti139": 1.88, "H278": -0.47}, "work_function_eV": 3.9, "dipole_e_Å": -1.4}, {"state": "the leaving gas", "is": "a molecule of C₆H₅N₃", "lengths_Å": {"H279–N256": 1.01}, "bonded_neighbours_Å": {"N256": "H279 1.01, C255 1.36, N257 1.36", "N257": "N258 1.29, N256 1.36", "N258": "N257 1.29, C259 1.38", "H279": "N256 1.01"}, "bader_charges_e": {"N256": -0.84, "N257": -0.05, "N258": -0.53, "H279": 0.45}, "homo_lumo_gap_eV": {"r²SCAN+rVV10": 4.18}}], "vibrations_at_its_top": {"method": "r²SCAN+rVV10, harmonic, with imaginary wavenumbers written as negative", "moving_atoms": "C6H6N3Ti", "zero_point_energy_less_the_reactants_eV": 0.09, "wavenumbers_per_cm": [3258, 3170, 3163, 3150, 1651, 1607, 1598, 1532, 1472, 1455, 1425, 1335, 1300, 1279, 1257, 1230, 1212, 1166, 1144, 1044, 1014, 992, 960, 922, 892, 864, 813, 781, 755, 693, 640, 616, 583, 569, 472, 452, 322, 279, 271, 261, 247, 182, 169, 164, 160, 120, 77, -1176]}, "positions_Å": {"the saddle": "N102 2.68 1.33 10.26; N118 5.34 2.68 10.20; N119 8.01 4.02 10.27; Ti122 2.72 1.34 12.39; Ti138 5.33 2.66 12.25; Ti139 7.96 4.02 12.39; N141 6.00 4.70 12.22; N142 8.66 6.01 12.40; N143 4.71 0.66 12.34; N144 7.35 2.02 12.20; N145 10.01 3.33 12.41; N151 0.72 1.94 12.23; N152 3.35 3.36 12.36; N157 2.01 -0.68 12.43; C252 7.53 4.27 18.10; C253 6.42 3.55 18.60; C254 5.53 2.91 17.76; C255 5.76 3.01 16.39; N256 5.10 2.55 15.30; N257 5.81 2.91 14.25; N258 6.90 3.58 14.54; C259 6.91 3.69 15.90; C260 7.80 4.34 16.76; H261 8.19 4.76 18.81; H262 6.27 3.49 19.67; H263 4.71 2.33 18.14; H264 8.67 4.86 16.36; H278 3.19 1.59 14.31; H279 3.98 1.99 14.83", "the surface after the step": "N102 2.67 1.33 10.23; N118 5.34 2.68 10.24; N119 8.02 4.02 10.24; Ti122 2.69 1.28 12.45; Ti138 5.32 2.68 12.22; Ti139 8.02 4.01 12.23; N141 6.02 4.64 12.27; N142 8.67 6.01 12.40; N143 4.69 0.66 12.35; N144 7.32 2.07 12.21; N145 10.02 3.34 12.41; N151 0.69 1.94 12.25; N152 3.35 3.33 12.39; N157 2.01 -0.69 12.38; H278 2.66 1.20 14.18"}}], "rates": {"about": "Rates are by transition-state theory, from each named method's energies on r²SCAN+rVV10's structures, with a value for each temperature. The spread is the range of the methods' logarithms. rev-vdW-DF2 and optB88-vdW are close kin, so their agreement shows little. Gases are ideal, with their translation, rigid rotation, symmetry number and spin. Calculated vibrations are r²SCAN+rVV10's harmonic ones, of the whole molecule and of the surface's light atoms that it engages. A small imaginary one counts as real, and any under 50 cm⁻¹ is raised to that. Every site is taken to cover 0.2 nm², to match the calculated one, to ignore its neighbours and to trap each molecule that strikes it while it's empty. Desorption follows from that by detailed balance. “At once” marks a constant over kT/h, about 10¹³ s⁻¹, where this theory fails and no spread is given. A reaction's rate is how fast an unreacted site is converted for good, if that were its only reaction. A layer's group that leaves as a molecule counts as lost only once it's in the gas. The rate includes the wait for a molecule, so it can't exceed the collisions, and methods that all reach that limit may still differ on the barrier. Tunnelling, other conformers and a weakly bound molecule's free gliding are left out, so the spread isn't the whole error. These are single steps on an ideal face, and not rates of growth.", "celsius": [150, 250, 350, 450], "gas_pressure_Pa": 10, "log10_collisions_with_a_site_per_second": [5.3, 5.2, 5.2, 5.1], "the_whole_molecule": {"vibrations": "calculated", "entropy_of_adsorption_J_per_mol_K_at_250_C_and_1_bar": -108, "desorption": {"log10_rate_constant_per_second": {"r²SCAN+rVV10": ["at once", "at once", "at once", "at once"], "rev-vdW-DF2": ["at once", "at once", "at once", "at once"], "optB88-vdW": ["at once", "at once", "at once", "at once"]}}, "log10_share_of_sites_taken_if_it_did_not_react": {"r²SCAN+rVV10": [-8.7, -8.9, -9.0, -9.1], "rev-vdW-DF2": [-9.3, -9.4, -9.4, -9.4], "optB88-vdW": [-9.1, -9.2, -9.2, -9.3], "spread": [0.6, 0.5, 0.4, 0.3]}}, "reactions": [{"equation": "C₆H₄N₃* + H₂ → benzotriazole + H*", "vibrations": "calculated", "over_its_transition_state_from_the_bound_molecule": {"log10_prefactor_per_second_at_250_C": 12.1, "arrhenius_activation_energy_eV_at_250_C": {"r²SCAN+rVV10": 0.47, "rev-vdW-DF2": 0.44, "optB88-vdW": 0.49}, "log10_rate_constant_per_second": {"r²SCAN+rVV10": [6.5, 7.6, 8.3, 8.8], "rev-vdW-DF2": [6.9, 7.9, 8.5, 9.0], "optB88-vdW": [6.2, 7.3, 8.1, 8.6], "spread": [0.7, 0.6, 0.4, 0.4]}}, "desorption_of_its_by_product": {"log10_prefactor_per_second_at_250_C": 19.1, "arrhenius_activation_energy_eV_at_250_C": {"r²SCAN+rVV10": 1.93, "rev-vdW-DF2": 1.6, "optB88-vdW": 1.88}, "log10_rate_constant_per_second": {"r²SCAN+rVV10": [-3.9, 0.5, 3.5, 5.6], "rev-vdW-DF2": [0.0, 3.7, 6.1, 7.9], "optB88-vdW": [-3.3, 1.0, 3.9, 5.9], "spread": [3.9, 3.2, 2.6, 2.3]}}, "log10_chance_that_a_colliding_molecule_reacts_before_it_leaves": {"r²SCAN+rVV10": [-19.6, -15.2, -12.2, -10.0], "rev-vdW-DF2": [-16.5, -12.7, -10.1, -8.2], "optB88-vdW": [-20.0, -15.5, -12.4, -10.2], "spread": [3.5, 2.8, 2.3, 2.0]}, "log10_rate_per_site_per_second": {"r²SCAN+rVV10": [-14.4, -10.0, -7.0, -4.9], "rev-vdW-DF2": [-11.3, -7.4, -4.9, -3.1], "optB88-vdW": [-14.7, -10.3, -7.2, -5.1], "spread": [3.4, 2.9, 2.3, 2.0]}}]}, "notes_on_the_results": {"doubts": ["The layer is crowded, in that its weakest molecule gains 0.9 eV less than a lone one in r²SCAN+rVV10. Any one molecule's loss can relieve that, so a fast loss may only thin the layer."]}, "run_times": ["r²SCAN+rVV10 relaxation, with the learned potential PET-MAD choosing the steps, 4 runs (265 to 279 atoms): 232 to 5,911 s each on 32 vCPUs (AMD EPYC, Intel Xeon).", "r²SCAN+rVV10 single point, with a search for lower electronic states, 7 runs (265 to 279 atoms): 681 to 4,856 s each on 32 vCPUs (AMD EPYC, Intel Xeon).", "r²SCAN+rVV10 relaxation of a molecule in the DFT code, with the learned potential PET-MAD choosing the steps, 2 runs (2 to 14 atoms): 15 to 68 s each on 8 vCPUs (AMD EPYC, Intel Xeon).", "r²SCAN+rVV10 single point of a molecule in the DFT code, with a search for lower electronic states, 2 runs (2 to 14 atoms): 15 to 116 s each on 8 vCPUs (AMD EPYC, Intel Xeon).", "search for the step's paths with the learned potential PET-MAD and D3(BJ) (279 atoms): 10,021 s on 32 vCPUs (AMD EPYC).", "r²SCAN+rVV10 search for saddles and their ends in the DFT code, with the learned potential PET-MAD choosing the steps (279 atoms): 13,538 s on 32 vCPUs (Intel Xeon).", "anneals by molecular dynamics, and relaxations with a learned potential, and not DFT (265 atoms): 63 s on one shared H100.", "rev-vdW-DF2 single point of a molecule in the DFT code, with a search for lower electronic states, 2 runs (2 to 14 atoms): 9 to 79 s each on 8 vCPUs (AMD EPYC, Intel Xeon).", "optB88-vdW single point of a molecule in the DFT code, with a search for lower electronic states, 2 runs (2 to 14 atoms): 10 to 78 s each on 8 vCPUs (AMD EPYC, Intel Xeon).", "RPBE single point of a molecule in the DFT code, with a search for lower electronic states, 2 runs (2 to 14 atoms): 5 to 46 s each on 8 vCPUs (AMD EPYC, Intel Xeon).", "rev-vdW-DF2 single point, with a search for lower electronic states (277 atoms): 414 s on 32 vCPUs (Intel Xeon).", "optB88-vdW single point, with a search for lower electronic states (277 atoms): 2,516 s on 32 vCPUs (Intel Xeon).", "RPBE single point, with a search for lower electronic states (277 atoms): 1,154 s on 32 vCPUs (Intel Xeon).", "rev-vdW-DF2 single points on 4 structures in the DFT code, with a search for lower electronic states (279 atoms): 837 s on 32 vCPUs (AMD EPYC).", "optB88-vdW single points on 4 structures in the DFT code, with a search for lower electronic states (279 atoms): 3,671 s on 32 vCPUs (Intel Xeon).", "RPBE single points on 4 structures in the DFT code, with a search for lower electronic states (279 atoms): 1,447 s on 32 vCPUs (AMD EPYC).", "r²SCAN+rVV10 force constants by finite differences in the DFT code, 8 runs (265 to 279 atoms): 363 to 6,684 s each on 32 vCPUs (AMD EPYC, Intel Xeon).", "r²SCAN+rVV10 force constants by finite differences in the DFT code, 2 runs (2 to 14 atoms): 29 to 383 s each on 8 vCPUs (AMD EPYC)."]}